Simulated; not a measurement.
{"formula": "Ba2MgP2", "space_group": "Ibam", "property": "Seebeck coefficient against doping and temperature", "of": {"carriers": "electrons"}, "method": {"name": "Boltzmann equation at a constant relaxation time, on r²SCAN's bands with spin–orbit coupling and without rVV10", "program": "The DFT code and BoltzTraP2 26.3.1", "known_error": "In our tests on 18 doped crystals with gaps under 1 eV in r²SCAN, it missed 76 measured coefficients by 24 μV/K in the median, and nine in ten by under 100."}, "notes": ["BoltzTraP2 interpolated the bands from 125 k-points that symmetry leaves distinct, and misses further points near the edges by about 2 meV.", "Each mass is that of one parabolic band with as many electrons and the same conductivity or Seebeck coefficient. Those are of the electrons alone, and count the undoped crystal's own among them.", "The values without an axis are for grains of all orientations side by side.", "While one sign of carrier conducts, the coefficient depends on how the relaxation time changes with energy, and not on its length. The second set of values has scattering in proportion to the density of states, which in doped crystals missed measurements by more, nearly always falling short, and sometimes had the wrong sign.", "Doping only moves the Fermi level in the static crystal's bands, which is crude at 10²¹ per cm³. Phonon drag and polarons are left out, and whether the crystal can be so doped or so heated isn't calculated."], "caution": "Some of these results are doubtful; see the notes after them.", "structure": {"cell": {"a": 7.023, "b": 13.079, "c": 6.462}, "sites": [["Ba", "8j", 0.1725, 0.3564, 0], ["Mg", "4a", 0, 0, 0.25], ["P", "8j", 0.2095, 0.1078, 0]], "relaxed_in": "r²SCAN+rVV10", "starting_structure": "a calculated one from the Alexandria database"}, "values": {"net_doping_per_cm3": [1e+18, 1e+19, 1e+20, 1e+21], "seebeck_coefficient_microvolt_per_K": {"300 K": [-386, -197, -61, -40], "600 K": [-482, -287, -125, -74], "900 K": [-517, -361, -190, -102]}, "seebeck_coefficient_with_scattering_by_density_of_states_microvolt_per_K": {"300 K": [-333, -151, -30, -16], "600 K": [-421, -228, -59, -11], "900 K": [-458, -278, -96, -11]}, "seebeck_coefficient_by_axis_microvolt_per_K": {"a": {"300 K": [-388, -200, -65, -48], "600 K": [-490, -296, -138, -94], "900 K": [-547, -382, -216, -131]}, "b": {"300 K": [-388, -200, -65, -44], "600 K": [-494, -301, -150, -81], "900 K": [-543, -392, -226, -109]}, "c": {"300 K": [-384, -196, -57, -31], "600 K": [-474, -279, -109, -52], "900 K": [-493, -337, -160, -71]}}, "conductivity_over_relaxation_time_1e18_per_ohm_m_s": {"300 K": [0.072, 0.7, 6.2, 38], "600 K": [0.065, 0.65, 5.7, 37], "900 K": [0.061, 0.57, 5.1, 36]}, "conductivity_over_relaxation_time_by_axis_1e18_per_ohm_m_s": {"a": {"300 K": [0.037, 0.37, 3.4, 27], "600 K": [0.035, 0.35, 3.3, 28], "900 K": [0.035, 0.33, 3.1, 28]}, "b": {"300 K": [0.05, 0.49, 4.5, 49], "600 K": [0.047, 0.47, 4.5, 47], "900 K": [0.049, 0.46, 4.5, 44]}, "c": {"300 K": [0.13, 1.2, 11, 38], "600 K": [0.11, 1.1, 9.5, 37], "900 K": [0.1, 0.92, 7.8, 36]}}, "undoped_seebeck_coefficient_microvolt_per_K": {"600 K": -152, "900 K": -150}, "undoped_seebeck_coefficient_with_scattering_by_density_of_states_microvolt_per_K": {"600 K": -399, "900 K": -372}, "undoped_seebeck_coefficient_by_axis_microvolt_per_K": {"a": {"600 K": -276, "900 K": -268}, "b": {"600 K": 0, "900 K": -140}, "c": {"600 K": -192, "900 K": -118}}, "undoped_conductivity_over_relaxation_time_1e18_per_ohm_m_s": {"600 K": 0.00049, "900 K": 0.02}, "undoped_conductivity_over_relaxation_time_by_axis_1e18_per_ohm_m_s": {"a": {"600 K": 0.00024, "900 K": 0.01}, "b": {"600 K": 0.00041, "900 K": 0.016}, "c": {"600 K": 0.00082, "900 K": 0.032}}, "undoped_carriers_of_each_sign_per_cm3": {"600 K": 4500000000000000.0, "900 K": 2.2e+17}, "fermi_level_above_the_conduction_band_bottom_eV": {"300 K": [-0.05, 0.02, 0.16, 0.45], "600 K": [-0.16, -0.03, 0.14, 0.44], "900 K": [-0.29, -0.12, 0.1, 0.42]}, "conductivity_mass_in_electron_masses": {"300 K": [0.39, 0.4, 0.45, 0.74], "600 K": [0.43, 0.44, 0.49, 0.76], "900 K": [0.49, 0.5, 0.55, 0.79]}, "seebeck_mass_in_electron_masses": {"300 K": [0.43, 0.44, 0.44, 1.4], "600 K": [0.46, 0.46, 0.51, 1.3], "900 K": [0.54, 0.55, 0.63, 1.2]}, "highest_power_factor_over_relaxation_time_1e10_W_per_m_K2_s": {"300 K": 6.3, "600 K": 21, "900 K": 38}, "doping_at_that_power_factor_per_cm3": {"300 K": 8e+20, "600 K": 1e+21, "900 K": 1e+21}, "seebeck_coefficient_at_that_power_factor_microvolt_per_K": {"300 K": -44, "600 K": -74, "900 K": -102}, "with_a_coefficient_of_at_least_100_microvolt_per_K": {"highest_power_factor_over_relaxation_time_1e10_W_per_m_K2_s": {"300 K": 3.0, "600 K": 10}, "doping_at_that_power_factor_per_cm3": {"300 K": 3e+19, "600 K": 2e+20}, "seebeck_coefficient_at_that_power_factor_microvolt_per_K": {"300 K": -133, "600 K": -100}}, "gap_of_these_bands_eV": 0.91}, "ground_state": {"method": "r²SCAN+rVV10", "program": "dft", "energy_above_hull_meV_per_atom": 0, "magnetic_order": "none"}, "notes_on_the_results": {"notes": ["The undoped crystal's own electrons and holes change the coefficient by 10 μV/K or more up to 10¹⁸ per cm³ at 900 K, and the second set's often at heavier doping and lower temperature too. Those values hang on the gap, and on giving electrons and holes the same relaxation time. r²SCAN usually makes a gap too narrow. HSE06 gives these bands a gap of 1.27 eV.", "The bands have a gap of 0.91 eV, against a gap of 0.91 eV without spin–orbit coupling.", "Within 0.3 eV of their bottom, the conduction bands have minima at the zone-boundary point k = (0, 1, 0) (one valley). Here k is in the reciprocal axes of the conventional cell. Valleys with a barrier of under 15 meV between them count as one.", "The undoped values hang on the gap, and the coefficient above all on the assumption that electrons and holes have the same relaxation time. At 600 K they hold only for a perfect crystal, since a real one's defects can outnumber so few carriers. At 300 K the gap is too wide for the sums to give them.", "The highest power factor is sought among the dopings of 10¹⁷ to 10²¹ per cm³ that give the coefficient the carriers' own sign, and leave the Fermi level within 0.5 eV of the gap. At 600 and 900 K it is still rising at one of those limits. At 300 and 600 K its coefficient is under 100 μV/K in size, so the carriers' own conduction of heat would leave a poor thermoelectric.", "The remaining notes are on the crystal's structure and ground state.", "At its size, the gap in r²SCAN+rVV10 is typically 20 to 40% too narrow, by our tests, and can be under half the real one."]}, "run_times": {"this_property": ["r²SCAN single point, 2 runs (10 atoms): 11 s (32 k-points) and 20 s (128 k-points) on 4 vCPUs (Intel Xeon).", "r²SCAN single point with band energies (10 atoms, 75 k-points, bands at 95 k-points): 5 s on 16 vCPUs (AMD EPYC).", "r²SCAN single point with band energies (10 atoms, 75 k-points, bands at 4 k-points): 15 s on 4 vCPUs (Intel Xeon).", "r²SCAN+SOC single point with band energies, 3 runs (10 atoms, 72 k-points): from 12 s (bands at 30 k-points) to 15 s (bands at 85 k-points) on 16 vCPUs (AMD EPYC), summing to 41 s.", "BoltzTraP2, band interpolation and Boltzmann transport (10 atoms, 10 bands, 125 irreducible k-points): 3 s on 4 vCPUs (Intel Xeon).", "BoltzTraP2, band interpolation and search for valleys (10 atoms, 10 bands, 125 irreducible k-points): 2 s on 4 vCPUs (Intel Xeon).", "Together these used 16 vCPU-minutes."]}}